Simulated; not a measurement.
{"formula": "AgCu3V4O12", "space_group": "Im-3", "property": "magnetic moments under pressure", "method": {"name": "r²SCAN, from cells of slightly less and more volume with the shape and atoms relaxed, at 0 K", "program": "dft", "known_error": "In our tests of r²SCAN on three strongly magnetic metals, the net moment's fall with pressure was within 12% of the measured one in two of them, but three times too small in YFe₂, and in 29 crystals whose d ln m/d ln V was 1 or more, another meta-GGA found no magnetic order in half, and typically differed by a factor of two in the rest."}, "notes": ["The remaining notes are on the crystal's structure and ground state.", "The measured crystal that matches it was made under high pressure, and may be only metastable at normal pressure.", "r²SCAN binds monovalent Cu in oxides too weakly against divalent Cu and the metal, by about 0.1 eV for each Cu atom in our test against measurement. So it makes Cu₂O unstable against CuO and Cu, though the real one is stable.", "Without a U, r²SCAN can turn an insulating oxide or halide with moments into a metal.", "r²SCAN can give a metal moments that are too large, or that the real one lacks, and can choose the wrong order."], "values": {"log_moment_slope_with_log_volume": 2.07, "hydrostatic_bulk_modulus_GPa": 241}, "structure": {"cell": {"a": 7.252}, "sites": [["Ag", "2a", 0, 0, 0], ["Cu", "6b", 0, 0.5, 0.5], ["V", "8c", 0.25, 0.25, 0.25], ["O", "24g", 0, 0.1875, 0.3053]], "relaxed_in": "r²SCAN", "starting_structure": "a measured one from the Crystallography Open Database"}, "ground_state": {"method": "r²SCAN", "program": "dft", "energy_above_hull_meV_per_atom": 63, "magnetic_order": "ferrimagnetic"}, "notes_on_the_results": {"notes": ["With 2% less and more volume (steps of 0.02 in ln V), and the shape and atoms relaxed, in the same magnetic order, the pressure changes by +5.05 and −4.61 GPa, which is a bulk modulus of 241 GPa.", "The integral of the spin density's size, which is 0.28 μB per atom, changes by −4.15% when squeezed and by +4.11% when stretched, so d ln m/d ln V is 2.07."]}, "run_times": {"this_property": ["r²SCAN relaxation in a fixed cell, 3 runs (20 atoms, 8×8×8 k-mesh, spin-polarised): from 18 s (1 step) to 24 s (3 steps) on 16 vCPUs (AMD EPYC), summing to 66 s."]}}